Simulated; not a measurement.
{"formula": "MnPd4Sb", "space_group": "C2/m", "property": "altermagnetism and spin splitting", "method": {"name": "r²SCAN", "program": "dft", "known_error": "Its classing of a given order agreed with a second analysis for all 137 antiferromagnets in our tests, so it is as sure as the calculated order and structure."}, "notes": ["The values leave out spin–orbit coupling.", "The remaining notes are on the crystal's structure and ground state.", "r²SCAN can give a metal moments that are too large, or that the real one lacks, and can choose the wrong order."], "values": {"is_altermagnet": false, "largest_spin_moment_within_a_sphere_μB": 4.18}, "structure": {"cell": {"a": 4.619, "b": 9.034, "c": 4.623, "beta": 99.06}, "sites": [["Mn", "2a", 0, 0, 0], ["Pd", "4g", 0, 0.3402, 0], ["Pd", "4h", 0, 0.1586, 0.5], ["Sb", "2d", 0, 0.5, 0.5]], "relaxed_in": "r²SCAN", "starting_structure": "a calculated one from the Alexandria database"}, "ground_state": {"method": "r²SCAN", "program": "dft", "energy_above_hull_meV_per_atom": 48, "magnetic_order": "antiferromagnetic"}, "notes_on_the_results": {"notes": ["In the calculated order, spins are opposed in half of the Mn–Mn pairs at 4.62 Å and in none at 5.07 Å. The real crystal's pattern can be another.", "It isn't an altermagnet, since a translation takes one spin's atoms to the other's, which makes the two spins' bands the same at every k-point. None of the orders that were searched is one."]}}